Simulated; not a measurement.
{"formula": "Sr4Pt3Ag", "space_group": "Pmm2", "property": "plasma frequency and Fermi velocity", "method": {"name": "r²SCAN", "program": "The DFT code and BoltzTraP2 26.3.1", "known_error": "In our tests on 28 metals, its plasma frequencies missed the measured ones by 13% in the median and were mostly too high, most of all in the magnets Fe and FeSn, at 1.7 and 2.6 times the measured."}, "notes": ["BoltzTraP2 interpolated the bands from 168 irreducible k-points. The sums over the Fermi surface are at 300 K, without spin–orbit coupling. The plasma frequency is Drude's, unscreened. All electrons are taken to have one mean free path λ, which isn't calculated. Correlations that make electrons heavier are left out."], "structure": {"cell": {"a": 4.248, "b": 4.559, "c": 11.3}, "sites": [["Sr", "1a", 0, 0, 0], ["Sr", "1b", 0, 0.5, 0.2947], ["Sr", "1c", 0.5, 0, 0.5064], ["Sr", "1d", 0.5, 0.5, 0.7718], ["Pt", "1a", 0, 0, 0.719], ["Pt", "1b", 0, 0.5, 0.5691], ["Pt", "1c", 0.5, 0, 0.2165], ["Ag", "1d", 0.5, 0.5, 0.0757]], "relaxed_in": "r²SCAN", "starting_structure": "a calculated one from the Alexandria database"}, "values": {"plasma_frequency_eV": 3.34, "rms_fermi_velocity_1e5_m_per_s": 6.53, "resistivity_times_mean_free_path_1e-16_ohm_m2": 30.0, "lowest_plasma_frequency_eV": 2.6, "highest_plasma_frequency_eV": 3.93, "resistivity_times_mean_free_path_along_best_axis_1e-16_ohm_m2": 23.2, "resistivity_times_mean_free_path_along_worst_axis_1e-16_ohm_m2": 44.5}, "ground_state": {"method": "r²SCAN", "program": "dft", "energy_above_hull_meV_per_atom": 13, "magnetic_order": "none"}, "notes_on_the_results": {"notes": ["The plasma frequency is 3.93 eV along b, 3.36 along a and 2.60 along c, with a root mean square of 3.34. On their own k-mesh, these sums have 0.27 states per eV and atom at the Fermi level.", "The resistivity times λ is 23.2 × 10⁻¹⁶ Ω m² along b, 29.0 along a and 44.5 along c, with a harmonic mean of 30.0."]}, "run_times": {"this_property": ["r²SCAN single point with band energies (8 atoms, 210 k-points, bands at 72 k-points): 56 s on 4 vCPUs (AMD EPYC).", "r²SCAN single point with band energies, 2 runs (8 atoms, 210 k-points): 22 s (bands at 168 k-points) and 22 s (bands at 320 k-points) on 16 vCPUs (AMD EPYC).", "BoltzTraP2, band interpolation and Boltzmann transport, 2 runs (8 atoms): 3 s (3 bands, 168 irreducible k-points) and 6 s (2 bands, 72 irreducible k-points) on 4 vCPUs (AMD EPYC).", "Together these used 16 vCPU-minutes."]}}